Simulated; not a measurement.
{"formula": "NaEu(C2O4)(SO3)·3H2O", "space_group": "P-1", "property": "refractive index and optical absorption", "method": {"name": "r²SCAN+rVV10 by independent particles, moved to HSE06's gap, without excitons, local fields, phonons or spin–orbit coupling", "program": "dft", "known_error": "We have no test on magnets, and in our tests on 54 other crystals with direct gaps over 1.2 eV, it missed the refractive index measured below the gap by 3% on average."}, "notes": ["Spin–orbit coupling, which is left out, splits a partly filled f shell, and may change the gap and this spectrum markedly.", "The onsets share the error of HSE06's gap. We have no test on trivalent europium, whose empty 4f level may set the gap, and in our tests on three chalcogenides of divalent europium, whose gaps start from 4f levels, HSE06 was 1 to 1.5 eV narrower than the measured gap.", "Coordinates of k are in the reciprocal axes of the conventional cell.", "The remaining notes are on the crystal's structure and ground state.", "r²SCAN puts Eu's filled 4f levels too high, which narrows the gap of a compound of divalent Eu or closes it, and its volume can be 5% too small. It also binds trivalent Eu too weakly, by about 0.6 eV for each Eu atom beyond its usual error, in our test against measurement.", "Beside the open 4f shell of trivalent Ce, Eu or Yb, the gap in r²SCAN+rVV10 usually opens at the 4f levels, and was 4 to 8 times too narrow in our tests on five oxides.", "r²SCAN+rVV10 can choose the wrong magnetic order, or give one to a crystal that really has none."], "caution": "The crystal's structure or ground state is in some doubt; see the notes after the results.", "values": {"refractive_index_at_long_wavelengths": 1.69, "electronic_permittivity": 2.85, "refractive_index_at_589_nm": 2.02, "refractive_index_at_589_nm_by_polarisation": {"at 30° from c": 1.81, "at 55° from a": 1.88, "at 35° from a": 2.34}, "birefringence_at_long_wavelengths": 0.088, "birefringence_at_589_nm": 0.526, "abbe_number": null, "onset_of_direct_absorption_at_1_per_μm_eV": 2.22, "onset_above_band_gap_eV": 0.02, "onset_of_direct_absorption_at_10_per_μm_eV": 2.22, "direct_absorption_at_589_nm_per_μm": 0, "efficiency_of_an_ideal_solar_cell_0.5_μm_thick_by_direct_absorption_percent": 16.7}, "structure": {"cell": {"a": 6.279, "b": 8.388, "c": 9.484, "alpha": 89.16, "beta": 72.04, "gamma": 69.47}, "sites": [["Na", "2i", 0.2387, 0.4653, 0.0651], ["Eu", "2i", 0.3748, 0.1283, 0.3378], ["H", "2i", 0.0425, 0.2078, 0.9594], ["H", "2i", 0.1152, 0.7162, 0.8754], ["H", "2i", 0.0734, 0.0287, 0.7517], ["H", "2i", 0.1568, 0.1806, 0.7154], ["H", "2i", 0.4254, 0.6925, 0.1959], ["H", "2i", 0.4946, 0.4926, 0.7515], ["C", "2i", 0.0047, 0.4702, 0.5766], ["C", "2i", 0.4709, 0.9197, 0.0232], ["S", "2i", 0.2617, 0.7678, 0.55], ["O", "2i", 0.0028, 0.6977, 0.9648], ["O", "2i", 0.0054, 0.8847, 0.6348], ["O", "2i", 0.11, 0.42, 0.3129], ["O", "2i", 0.1284, 0.3157, 0.577], ["O", "2i", 0.1712, 0.0848, 0.778], ["O", "2i", 0.3746, 0.7029, 0.6727], ["O", "2i", 0.3888, 0.8929, 0.4837], ["O", "2i", 0.4055, 0.9065, 0.1604], ["O", "2i", 0.4711, 0.5711, 0.1667], ["O", "2i", 0.4935, 0.8152, 0.9215]], "relaxed_in": "r²SCAN+rVV10", "starting_structure": "a measured one from the Crystallography Open Database"}, "ground_state": {"method": "r²SCAN+rVV10", "program": "dft", "energy_above_hull_meV_per_atom": 64, "magnetic_order": "ferromagnetic", "kind_of_order_is_decided_in_this_method": false}, "notes_on_the_results": {"notes": ["Every transition is moved up by 2.07 eV, which makes the least direct gap 2.22 eV, as in HSE06. The band gap in HSE06 is 2.20 eV, and without phonons nothing is absorbed between the two.", "The transition across r²SCAN+rVV10's least direct gap, at a point near k = (0.17, 0.25, −0.08), is forbidden or nearly so: its Kane energy 2|p|²/m is under 0.01 eV. No transition at that point up to 3.0 eV higher has a mean Kane energy of 1 eV. But absorption is strong just above that gap, so the transition across the least direct gap doesn't describe the edge.", "Up to 9 eV, the mean ε₂, smoothed, has peaks of 2.2 at 2.3 eV, 0.47 at 3.7 eV, 0.31 at 5.7 eV and 1.5 at 7.9 eV.", "The mean index doesn't rise from 656 nm to 486, where it is 1.84 and 1.21, so it has no Abbe number.", "Sunlight (AM1.5G) offers 10.6 mA/cm² above the band gap of 2.20 eV, of which a film 500 nm thick on a mirror, with no reflection at its front, absorbs 9.6. With only the radiative loss of a perfect absorber with that gap, a film's efficiency would be 16.7%. That is as uncertain as the absorption near the edge.", "The shift exceeds the gap that it corrects, so the strength of the absorption near the edge is uncertain. Where that absorption is strong, the index is uncertain too, even at long wavelengths. In a magnet one shift for all transitions is crude, and those within an ion's own shell, which colour many such crystals, are missing. Local fields, which are strong in a molecule or a molecular ion, would lower the index most along its bonds, and can halve the birefringence, though they hardly changed a carbonate's. r²SCAN+rVV10 misplaces the f levels of Eu, so the transitions from or to them are unreliable.", "The remaining notes are on the crystal's structure and ground state.", "Its Eu has a moment of about 6 μB, which marks it as trivalent, or nearly so. The real trivalent ion has no moment in its ground state, since its orbital moment, which is left out here, cancels its spin. r²SCAN+rVV10 also puts its one empty majority-spin 4f level at or just above the Fermi level, which closes any real gap or makes it far too narrow.", "The magnetic order is undecided, since the lowest states are too close to rank with confidence."]}, "run_times": {"this_property": ["HSE06 single point with band energies (42 atoms, 18 k-points, bands at 8 k-points, spin-polarised): 3.0 min on 16 vCPUs (AMD EPYC).", "r²SCAN+rVV10 single point with independent-particle optics, 2 runs (42 atoms, 96 k-points, spin-polarised): 4.8 min (1 k-point for the optics, 71 empty bands) and 55 min (129 empty bands) on 16 vCPUs (AMD EPYC).", "Together these used 17 vCPU-hours."]}}